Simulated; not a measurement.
{"formula": "CoPtTe4", "space_group": "P2/m", "property": "optical response and colour of a metal", "method": {"name": "r²SCAN+rVV10", "program": "dft", "known_error": "In our tests on 21 metals, its reflectance near 633 nm missed the measured one by 4 percentage points in the median, but by 19 to 28 in copper, TiN and AuAl₂, and in an earlier test by 38 in VN."}, "notes": ["The spectrum is that of independent particles, without local fields or spin–orbit coupling. The free electrons' damping isn't calculated, but taken as 0.1 eV. The transitions between bands are smeared by 0.1 eV, and their lifetimes, which would smooth peaks and dips, are left out.", "A reflectance is a flat surface's at normal incidence, and the colour is that of its mirror reflection in daylight. They and ε are means over polarisations. The film is free-standing and has that mean ε, and the sunlight is AM1.5G. The sphere is far smaller than the wavelength, and a value for a range is a mean over photon energy.", "Local fields would change ε most for light polarised perpendicular to its layers.", "The lowest plasmon is taken as the first energy at which ε₁ rises through zero with an ε₂ under 2, or under 5 if that zero is sharp. The strongest peak of energy loss can lie far higher. Over 8 eV ε₁ often grazes zero, so the plasmon can be many eV wide, and another zero could have counted. Its energy hasn't been tested against measurement."], "structure": {"cell": {"a": 5.35, "b": 3.91, "c": 6.814, "beta": 90.34}, "sites": [["Co", "1a", 0, 0, 0], ["Pt", "1f", 0, 0.5, 0.5], ["Te", "2m", 0.2502, 0, 0.319], ["Te", "2n", 0.2424, 0.5, 0.8474]], "relaxed_in": "r²SCAN+rVV10", "starting_structure": "a calculated one from the Alexandria database"}, "values": {"unscreened_plasma_energy_of_free_electrons_eV": 4.01, "least_unscreened_plasma_energy_over_polarisations_eV": 3.13, "polarisation_of_plasmon_and_onset": "in the direction in which the crystal conducts best", "lowest_plasmon_eV": 18.84, "interband_onset_eV": null, "reflectance_percent": {"450 nm": 54, "550 nm": 58, "633 nm": 55, "650 nm": 55}, "permittivity_at_633_nm": {"ε1": 1.9, "ε2": 23}, "interband_ε2": {"0.5 eV": 20, "0.75 eV": 23, "1 eV": 25, "1.25 eV": 26, "1.5 eV": 29, "2 eV": 23, "3 eV": 13, "5 eV": 6.6}, "colour_CIELAB": {"L*": 80, "a*": -2, "b*": 2, "C*": 3}, "sunlight_absorbed_by_an_opaque_piece_percent": 44, "daylight_through_a_10_nm_film_percent": 20, "width_of_hyperbolic_range_eV": 0.0, "absorption_of_a_small_sphere_in_water_um2_per_um3": {"400 to 700 nm": 15, "700 to 1350 nm": 4.4}, "mean_interband_ε2_from_800_to_2500_nm": 25}, "ground_state": {"method": "r²SCAN+rVV10", "program": "dft", "energy_above_hull_meV_per_atom": 7, "magnetic_order": "none"}, "notes_on_the_results": {"notes": ["The free electrons' plasma energy is 4.01 eV (4.4 nearly perpendicular to the ab plane, 4.4 along b and 3.1 at 4° from a). The plasmon is given for light polarised in the direction in which the crystal conducts best. That polarisation's ε₁ first rises through zero at 0.85 eV, but with an ε₂ of 33 that is too damped to count as a plasmon. The lowest zero that is sharp, or has little loss, is the plasmon at 18.84 eV.", "Up to 8 eV, the mean ε₂ of the transitions between bands has a local peak of 30 at 1.5 eV. For light polarised in the direction in which the crystal conducts best, the ε₂ of the transitions between bands is already over 1 at 0.3 eV, the lowest energy that is looked at, so no onset is given. A clear window, in which it stays under 1 just above the plasmon, is looked for only where the plasmon lies under 5 eV.", "At 633 nm, by axis, ε is −2.2 + 24i along c, −0.02 + 25i along b and 7.9 + 20i along a. Depending on the polarisation, the reflectance runs from 50 to 58%, a contrast of 8 points.", "The absorption of a small sphere of it in water has no strong, clear peak between 0.5 and 5 eV, but rises to 71 μm² per μm³ by 5 eV. The sphere's plasmon needs ε₁ near −3.5 and a small ε₂.", "From 1.53 eV to 2.85 eV, ε₁ is negative for one polarisation and positive for another, and that is the widest of several such stretches. But to count as hyperbolic it has to be larger in size than ε₂ in both, and no such range is 0.05 eV wide. Within that stretch it comes nearest at 2.21 eV, where ε is −5.0 + 23i along b and 4.9 + 22i at 12° from a."]}, "run_times": {"this_property": ["r²SCAN+rVV10 single point with independent-particle optics (6 atoms, 420 k-points, 210-point k-mesh for the optics, 101 bands, k·p interpolation between the k-points): 82 s on 4 vCPUs (AMD EPYC)."]}}